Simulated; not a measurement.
{"formula": "NaSr3Gd(PO4)3F", "space_group": "P-3", "property": "Mössbauer parameters", "of": {"nucleus": "155Gd"}, "method": {"name": "r²SCAN", "program": "dft", "known_error": "In our tests its isomer shifts missed 17 measured ones by 0.02 mm/s on average, of a range of 0.7."}, "notes": ["The parameters are for atoms at rest. Velocities are for the γ ray of 86.5 keV. The coupling is eQVzz, for the ground level's tabulated quadrupole moment Q of +1270 mb (Stone, IAEA, INDC(NDS)-0833, 2021).", "The isomer shift is against a source in SmPd₃, from the density at the nucleus by a straight line that is fitted to the measured shifts of 17 sites. Thirteen of those sites are in closely related silicides, and none is in an oxide. In our tests on three metals, Vzz was 0.4 to 1.6 times the measured one.", "Spin–orbit coupling is left out, which can move the gradients at and beside Gd. In our tests it moved some heavy elements' by next to nothing, and Bi's in Bi₂Se₃ by over half.", "The gradients are those of the magnetic state, whose order, uneven filling of the orbitals or slight distortion can give a site a gradient or an asymmetry that the structure's symmetry forbids.", "The remaining notes are on the crystal's structure and ground state.", "The gap in r²SCAN is typically 20 to 30% too narrow, by our tests.", "r²SCAN can choose the wrong magnetic order, or give one to a crystal that really has none."], "caution": "The crystal's structure or ground state is in some doubt; see the notes after the results.", "structure": {"cell": {"a": 9.553, "c": 7.138}, "sites": [["Na", "2d", "1/3", "2/3", 0.0237], ["Sr", "6g", 0.022, 0.2593, 0.2397], ["Gd", "2d", "1/3", "2/3", 0.5239], ["P", "6g", 0.0308, 0.4058, 0.7413], ["O", "6g", 0.0463, 0.3032, 0.8962], ["O", "6g", 0.1058, 0.3799, 0.5608], ["O", "6g", 0.1309, 0.5889, 0.7797], ["O", "6g", 0.1494, 0.6481, 0.2828], ["F", "2c", 0, 0, 0.2893]], "relaxed_in": "r²SCAN", "starting_structure": "a calculated one from the Materials Project"}, "values": {"sites": {"Gd": {"isomer_shift_mm_per_s": 0.63, "quadrupole_coupling_mm_per_s": -2.82, "Vzz_1e21_V_per_m2": -6.41, "asymmetry": 0, "Vzz_axis": "along c"}}}, "ground_state": {"method": "r²SCAN", "program": "dft", "energy_above_hull_meV_per_atom": 0, "magnetic_order": "ferromagnetic", "kind_of_order_is_decided_in_this_method": false}, "notes_on_the_results": {"notes": ["No hyperfine field is given, since in our tests at Eu and Gd its contact part was 3 to 8 times the whole measured field.", "The remaining notes are on the crystal's structure and ground state.", "The magnetic order is undecided, since the lowest states are too close to rank with confidence."]}, "run_times": {"this_property": ["r²SCAN single point with electric field gradients (42 atoms, 72 k-points, spin-polarised): 81 s on 16 vCPUs (AMD EPYC)."]}}